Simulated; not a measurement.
{"formula": "Ba6Si2O", "space_group": "P2_1/c", "property": "Bader charges", "method": {"name": "r²SCAN, with Bader's analysis of the density", "program": "our DFT code", "known_error": "In our tests on over 100 crystals, our DFT code's and VASP's mean charges of an element differed by 0.01 e in the median, and by about 0.3 e at most, in perchlorates, where our DFT code's match a calculation with all the electrons."}, "notes": ["Sites are numbered by element in the order of the structure's list, and are given only where an element's atoms differ by 0.05 e or more.", "A Bader charge is not an oxidation state: in a salt it's usually smaller, and in an alloy it also counts how the atoms share the space.", "Our own script averages the atoms' charges, and gives any maximum of the density on a bond between two like atoms of a non-metal or metalloid to those atoms."], "caution": "The crystal's structure or ground state is in some doubt; see the notes after the results.", "structure": {"cell": {"a": 7.584, "b": 8.145, "c": 13.327, "beta": 124.56}, "sites": [["Ba", "4e", 0.1269, 0.1999, 0.4437], ["Ba", "4e", 0.2406, 0.6788, 0.4472], ["Ba", "4e", 0.3412, 0.0317, 0.2386], ["Si", "4e", 0.2249, 0.0735, 0.7498], ["O", "2a", 0, 0, 0]], "relaxed_in": "r²SCAN", "starting_structure": "a calculated one from the Alexandria database"}, "values": {"mean_charges_e": {"Ba": 1.07, "Si": -2.19, "O": -1.49}, "charges_of_unlike_sites_e": {"Ba1": 1.04, "Ba2": 1.1, "Ba3": 1.06}, "mean_basin_volumes_Å3": {"Ba": 34.2, "Si": 53.0, "O": 17.5}, "electrons_outside_the_atoms_per_formula_unit": 0.53}, "ground_state": {"method": "r²SCAN", "program": "our DFT code", "energy_above_hull_meV_per_atom": null, "magnetic_order": "none"}, "notes_on_the_results": {"notes": ["The density has maxima away from the nuclei, whose 0.53 electrons per formula unit belong to no atom.", "The basins leave out 3% of the cell, where the density is under 0.001 electrons per bohr³ or belongs to no atom.", "The remaining notes are on the crystal's structure and ground state.", "In r²SCAN, a gap as narrow as this crystal's is often half the real one, or less."]}, "run_times": {"this_property": ["Our DFT code, r²SCAN single point with Bader charges (18 atoms, 60 k-points): 17 s on 16 vCPUs (AMD EPYC)."]}}